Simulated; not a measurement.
{"formula": "NaBiP2S6", "space_group": "P1", "property": "orbital make-up of the electronic states", "method": {"name": "r²SCAN, with Löwdin's projections of the states", "program": "our DFT code", "known_error": "In our tests on 61 crystals, our DFT code and VASP agreed within 0.05 eV on a centre and 1 point on a share nine times in ten, but another choice of orbitals often changes a share by 10 to 60% of itself, and typically moves a centre by 0.1 eV, or by 0.3 for an early metal's d and 0.7 for a metal's p."}, "notes": ["Our DFT code projects the states on free atoms' orbitals, made orthogonal by Löwdin's method, and our own script averages over energy, so counts and shares are approximate.", "A shell's centre is the mean energy of the middle 80% of its filled states, over all its element's atoms, and its marks are the means around their 10% and 90% points. Its count includes its share of the bonds, so a formally empty shell has one too.", "Energies are from the valence-band top, and states are counted down to −17 eV. A shell may have gaps between its marks, so its centre is a mean and needn't be a level. Weight in a distant band can pull a mark far out, and the centre too.", "The shares of the highest filled and the lowest empty state are means over any states that are degenerate with them. Those within 0.3 eV can differ, since a flatter band nearby can outweigh that state.", "The rest of the states lies in shells that aren't named, such as most elements' outer s, or in no orbital, as between the atoms. Most metals' empty p shells aren't projected on, so their neighbours' counts and shares take in part of that weight.", "These states are calculated without spin–orbit coupling, which would split Bi 6p.", "The remaining notes are on the crystal's structure and ground state.", "Without spin–orbit coupling, the gap in r²SCAN of a compound of Pb, Bi or Po can be far wider than the real one, as it is in PbTe and Bi₂Te₃.", "With spin–orbit coupling a gap in r²SCAN is usually too narrow, so it needn't be nearer the real one than the gap without."], "values": {"filled_shells": {"Bi 6s": {"electrons_per_atom": 2.0, "centre_eV": -9.93, "lower_mark_eV": -12.5, "upper_mark_eV": -3.9}, "Bi 6p": {"electrons_per_atom": 2.1, "centre_eV": null, "lower_mark_eV": null, "upper_mark_eV": -1.6}, "P 3p": {"electrons_per_atom": 2.9, "centre_eV": null, "lower_mark_eV": null, "upper_mark_eV": -2.6}, "S 3p": {"electrons_per_atom": 4.6, "centre_eV": -2.14, "lower_mark_eV": -5.8, "upper_mark_eV": -0.4}}, "shares_within_0.3_eV_of_the_valence_band_top_percent": {"S 3p": 92, "P 3p": 2, "Bi 6s": 2, "Bi 6p": 1, "the rest": 3}, "shares_within_0.3_eV_of_the_conduction_band_bottom_percent": {"Bi 6p": 50, "S 3p": 20, "P 3p": 13, "the rest": 17}, "shares_of_the_highest_filled_state_percent": {"S 3p": 94, "Bi 6s": 2, "P 3p": 1, "the rest": 2}, "shares_of_the_lowest_empty_state_percent": {"Bi 6p": 51, "S 3p": 17, "P 3p": 14, "the rest": 18}}, "structure": {"cell": {"a": 6.592, "b": 7.326, "c": 9.441, "alpha": 91.27, "beta": 92.1, "gamma": 90.15}, "sites": [["Na", "1a", 0, 0, 0], ["Na", "1a", 0.083, 0.2262, 0.5101], ["Bi", "1a", 0.4931, 0.7459, 0.4743], ["Bi", "1a", 0.5688, 0.4684, 0.9778], ["P", "1a", 0.0981, 0.4983, 0.1882], ["P", "1a", 0.4792, 0.9852, 0.8183], ["P", "1a", 0.6091, 0.2081, 0.6917], ["P", "1a", 0.9671, 0.717, 0.3248], ["S", "1a", 0.1614, 0.6127, 0.0015], ["S", "1a", 0.1835, 0.9185, 0.3238], ["S", "1a", 0.2343, 0.895, 0.7037], ["S", "1a", 0.3498, 0.4171, 0.3012], ["S", "1a", 0.3957, 0.4087, 0.6976], ["S", "1a", 0.4176, 0.113, 0.0065], ["S", "1a", 0.6607, 0.1021, 0.4969], ["S", "1a", 0.7067, 0.8047, 0.2246], ["S", "1a", 0.7037, 0.7982, 0.8302], ["S", "1a", 0.8579, 0.3017, 0.8033], ["S", "1a", 0.8792, 0.3055, 0.1786], ["S", "1a", 0.9127, 0.6093, 0.513]], "relaxed_in": "r²SCAN", "starting_structure": "a guess, made by putting other elements into another crystal's structure, and relaxing or resizing it with learned potentials"}, "ground_state": {"method": "r²SCAN", "program": "our DFT code", "energy_above_hull_meV_per_atom": 0, "magnetic_order": "none"}, "notes_on_the_results": {"notes": ["Part of Bi 6p lies far down, among the s bands, which pull its lower mark down to −10.5 eV, and can pull its centre too, which comes out at −3.71 eV, so neither is given as a value.", "Part of P 3p lies far down, among the s bands, which pull its lower mark down to −13.0 eV, and can pull its centre too, which comes out at −6.98 eV, so neither is given as a value."]}, "run_times": {"this_property": ["Our DFT code, r²SCAN single point with density of states (20 atoms, 48 k-points, 432-point k-mesh for the density of states): 1.9 min on 16 vCPUs (Intel Xeon)."]}}